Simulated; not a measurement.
{"formula": "Ag3Zn2Ga", "space_group": "Cmcm", "property": "optical response and colour of a metal", "method": {"name": "r²SCAN", "program": "dft", "known_error": "In our tests on 21 metals, its reflectance near 633 nm missed the measured one by 4 percentage points in the median, but by 19 to 28 in copper, TiN and AuAl₂, and in an earlier test by 38 in VN."}, "notes": ["The spectrum is that of independent particles, without local fields or spin–orbit coupling. The free electrons' damping isn't calculated, but taken as 0.1 eV. The transitions between bands are smeared by 0.1 eV, and their lifetimes, which would smooth peaks and dips, are left out.", "A reflectance is a flat surface's at normal incidence, and the colour is that of its mirror reflection in daylight. They and ε are means over polarisations. The film is free-standing and has that mean ε, and the sunlight is AM1.5G. The sphere is far smaller than the wavelength, and a value for a range is a mean over photon energy.", "r²SCAN puts the filled d bands of Ag too high, so any transitions from them begin too low, in a true metal by some tenths of an eV.", "The lowest plasmon is taken as the first energy at which ε₁ rises through zero with an ε₂ under 2, or under 5 if that zero is sharp. The strongest peak of energy loss can lie far higher. Over 8 eV ε₁ often grazes zero, so the plasmon can be many eV wide, and another zero could have counted. Its energy hasn't been tested against measurement."], "values": {"unscreened_plasma_energy_of_free_electrons_eV": 6.13, "least_unscreened_plasma_energy_over_polarisations_eV": 5.99, "polarisation_of_plasmon_and_onset": "none, as they are those of the mean ε", "lowest_plasmon_eV": 10.12, "interband_onset_eV": null, "reflectance_percent": {"450 nm": 79, "550 nm": 78, "633 nm": 79, "650 nm": 79}, "permittivity_at_633_nm": {"ε1": -24, "ε2": 21}, "interband_ε2": {"0.5 eV": 123, "0.75 eV": 91, "1 eV": 57, "1.25 eV": 52, "1.5 eV": 36, "2 eV": 20, "3 eV": 6.9, "5 eV": 3.1}, "plasmonic_quality_−ε1/ε2_at_633_nm": 1.2, "colour_CIELAB": {"L*": 91, "a*": 1, "b*": -1, "C*": 1}, "sunlight_absorbed_by_an_opaque_piece_percent": 20, "daylight_through_a_10_nm_film_percent": 18, "width_of_hyperbolic_range_eV": 0.0, "absorption_of_a_small_sphere_in_water_um2_per_um3": {"400 to 700 nm": 9.0, "700 to 1350 nm": 2.1}, "mean_interband_ε2_from_800_to_2500_nm": 68}, "structure": {"cell": {"a": 5.66, "b": 13.851, "c": 5.027}, "sites": [["Ag", "4c", 0, 0.1369, 0.25], ["Ag", "8g", 0.2496, 0.3187, 0.25], ["Zn", "8e", 0.2591, 0, 0], ["Ga", "4c", 0, 0.6471, 0.25]], "relaxed_in": "r²SCAN", "starting_structure": "a calculated one from the Alexandria database"}, "ground_state": {"method": "r²SCAN", "program": "dft", "energy_above_hull_meV_per_atom": 94, "magnetic_order": "none"}, "notes_on_the_results": {"notes": ["The free electrons' plasma energy is 6.13 eV (6.2 along a, 6.0 along b and 6.2 along c). With the transitions between bands, the lowest plasmon lies at 10.12 eV, where the mean ε₁ rises through zero and ε₂, with the free electrons' part, is 1.4.", "The mean ε₂ of the transitions between bands is already over 1 at 0.3 eV, the lowest energy that is looked at, so no onset is given. A clear window, in which it stays under 1 just above the plasmon, is looked for only where the plasmon lies under 5 eV.", "At 633 nm, by axis, ε is −34 + 20i along a, −18 + 26i along b and −22 + 17i along c. Depending on the polarisation, it reflects 85% along a, 72% along b and 79% along c, a contrast of 12 points by the unrounded values.", "The absorption of a small sphere of it in water has no strong, clear peak between 0.5 and 5 eV, but rises to 159 μm² per μm³ by 5 eV. The sphere's plasmon needs ε₁ near −3.5 and a small ε₂."]}, "run_times": {"this_property": ["r²SCAN single point with independent-particle optics (12 atoms, 336 k-points, 168-point k-mesh for the optics, 155 bands, k·p interpolation between the k-points): 1.8 min on 4 vCPUs (Intel Xeon)."]}}